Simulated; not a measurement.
{"formula": "TiVWCo9", "space_group": "R3m", "property": "magnetic moments under pressure", "method": {"name": "r²SCAN, from cells of slightly less and more volume with the shape and atoms relaxed, at 0 K", "program": "dft", "known_error": "In our tests of r²SCAN on three strongly magnetic metals, the net moment's fall with pressure was within 12% of the measured one in two of them, but three times too small in YFe₂, and in 29 crystals whose d ln m/d ln V was 1 or more, another meta-GGA found no magnetic order in half, and typically differed by a factor of two in the rest."}, "notes": ["The values leave out spin–orbit coupling.", "The remaining notes are on the crystal's structure and ground state.", "r²SCAN puts the magnetic metals Cr, Fe and Co too low in energy beside many of their compounds, so one that has been made can seem unstable, most of all where that element is among its competing phases.", "r²SCAN can give a metal moments that are too large, or that the real one lacks, and can choose the wrong order."], "caution": "Some of these results are doubtful; see the notes after them.", "structure": {"cell": {"a": 5.035, "c": 18.378}, "sites": [["Ti", "3a", 0, 0, 0], ["V", "3a", 0, 0, 0.2179], ["W", "3a", 0, 0, 0.7803], ["Co", "9b", 0.1608, 0.8392, 0.5552], ["Co", "9b", 0.1653, 0.8347, 0.3322], ["Co", "9b", 0.1714, 0.8286, 0.1113]], "relaxed_in": "r²SCAN", "starting_structure": "a calculated one, made by putting other elements into a structure from the Materials Project or the Crystallography Open Database and relaxing it with the learned potential PET-OMat"}, "values": {"log_moment_slope_with_log_volume": 2.18, "hydrostatic_bulk_modulus_GPa": 232}, "ground_state": {"method": "r²SCAN", "program": "dft", "energy_above_hull_meV_per_atom": 79, "magnetic_order": "ferrimagnetic"}, "notes_on_the_results": {"notes": ["With 2% less and more volume (steps of 0.02 in ln V), and the shape and atoms relaxed, in the same magnetic order, the pressure changes by +4.99 and −4.30 GPa, which is a bulk modulus of 232 GPa. Each 1% of volume changes a by 0.32% and c by 0.36%.", "The integral of the spin density's size, which is 1.04 μB per atom, changes by −3.69% when squeezed and by +5.01% when stretched, so d ln m/d ln V is 2.18. The net moment changes by −0.044 and +0.173 μB per formula unit.", "Its elastic constants didn't settle whether the structure is mechanically stable, and these results are for it with its symmetry kept."]}, "run_times": {"this_property": ["r²SCAN relaxation in a fixed cell, 7 runs (12 atoms, 700 k-points, spin-polarised): from 28 s (2 steps) to 2.1 min (4 steps) on 16 vCPUs, summing to 8.7 min."]}}